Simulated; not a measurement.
{"formula": "LaScO2S", "space_group": "P4mm", "property": "electric field gradients and quadrupole couplings", "method": {"name": "r²SCAN", "program": "dft", "known_error": "In our tests on 74 crystals, 83 quadrupole couplings of various elements lay typically 10% from the measured ones, and within 25% four times in five, though small ones can be far off."}, "notes": ["The gradients are for atoms at rest. Vzz is the tensor's principal value of largest size. A coupling is the size of eQVzz/h, for the isotope's tabulated quadrupole moment Q (Stone, IAEA, INDC(NDS)-0833, 2021).", "The remaining notes are on the crystal's structure and ground state.", "The gap in r²SCAN is typically 20 to 30% too narrow, by our tests."], "structure": {"cell": {"a": 3.963, "c": 5.85}, "sites": [["La", "1a", 0, 0, 0], ["Sc", "1b", 0.5, 0.5, 0.35], ["O", "2c", 0.5, 0, 0.2405], ["S", "1b", 0.5, 0.5, 0.7776]], "relaxed_in": "r²SCAN", "starting_structure": "a calculated one from the Alexandria database"}, "values": {"sites": {"La": {"Vzz_1e21_V_per_m2": 7.55, "asymmetry": 0.0, "isotope": "139La", "quadrupole_coupling_size_MHz": 37.6, "highest_NQR_line_MHz": 8.06}, "Sc": {"Vzz_1e21_V_per_m2": 4.87, "asymmetry": 0.0, "Vzz_axis": "along c", "isotope": "45Sc", "quadrupole_coupling_size_MHz": 25.9, "highest_NQR_line_MHz": 5.55}, "O": {"Vzz_1e21_V_per_m2": -1.33, "asymmetry": 0.11, "isotope": "17O", "quadrupole_coupling_size_MHz": 0.821, "highest_NQR_line_MHz": 0.246}, "S": {"Vzz_1e21_V_per_m2": 1.07, "asymmetry": 0.0, "isotope": "33S", "quadrupole_coupling_size_MHz": 1.8, "highest_NQR_line_MHz": 0.902}}}, "ground_state": {"method": "r²SCAN", "program": "dft", "energy_above_hull_meV_per_atom": 29, "magnetic_order": "none"}, "run_times": {"this_property": ["r²SCAN single point with electric field gradients (5 atoms, 392 k-points): 7 s on 4 vCPUs (AMD EPYC)."]}}